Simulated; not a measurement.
{"formula": "TmAgP2Se6", "space_group": "P-31c", "property": "electronic permittivity and Born charges", "method": {"name": "HSE06 perturbation theory, with the ions held, on the structure from r²SCAN+rVV10", "program": "our DFT code", "known_error": "In our tests of HSE06 on 19 crystals without moments, the electronic permittivity was typically 2% from the measured one, and at worst 35% too low, but no tested crystal had 4f in the core."}, "notes": ["The indices and the reflectance, at normal incidence, hold well below the gap and above the vibrations, and the polarisability is by Clausius and Mossotti's relation. A single permittivity is a mean over directions, and the single index and the reflectance follow from the mean electronic permittivity. The principal indices are listed lowest first, and the birefringence is their spread.", "Tensors have x along a and y in the plane of a and b, and a Born tensor is that of the atom at its site's listed position, with a row for each direction of the field.", "The structure's stability wasn't tested in HSE06.", "The remaining notes are on the crystal's structure and ground state.", "Tm is calculated as trivalent, with its 4f electrons held in the core, so their moment and levels are left out. Its PAW file is pslibrary's, regenerated with an added f projector that was set by agreement with VASP.", "Tm's empty 4f level may really lie below the conduction band, and narrow the gap.", "r²SCAN+rVV10 puts Cu's and Ag's filled d levels too high, so such a compound's gap is typically 0.6 to 1.1 eV too narrow, and can close."], "caution": "Some of these results are doubtful; see the notes after them.", "structure": {"cell": {"a": 6.555, "c": 13.473}, "sites": [["Ag", "2c", "1/3", "2/3", 0.25], ["Tm", "2a", 0, 0, 0.25], ["P", "4f", "1/3", "2/3", 0.6663], ["Se", "12i", 0.02, 0.3423, 0.6177]], "relaxed_in": "r²SCAN+rVV10", "starting_structure": "a calculated one from the Materials Project"}, "values": {"electronic_permittivity": 6.49, "refractive_index": 2.55, "principal_refractive_indices": [2.26, 2.679, 2.679], "birefringence": 0.418, "reflectance_below_the_gap": 0.19, "electronic_polarisability_Å3_per_formula_unit": 38.7, "electronic_permittivity_tensor": [[7.18, 0, 0], [0, 7.18, 0], [0, 0, 5.11]], "born_charges_e": [{"site": "Ag", "mean": 1.36, "tensor": [[1.58, 0, 0], [0, 1.58, 0], [0, 0, 0.93]]}, {"site": "Tm", "mean": 3.17, "tensor": [[3.8, 0, 0], [0, 3.8, 0], [0, 0, 1.92]]}, {"site": "P", "mean": 1.83, "tensor": [[2.52, -0.28, 0], [0.28, 2.52, 0], [0, 0, 0.46]]}, {"site": "Se", "mean": -1.37, "tensor": [[-1.29, -0.1, -0.01], [-0.06, -2.18, 0.28], [-0.03, 0.05, -0.63]]}]}, "ground_state": {"method": "r²SCAN+rVV10", "program": "our DFT code", "energy_above_hull_meV_per_atom": 0, "magnetic_order_without_4f_moments": "none"}, "notes_on_the_results": {"notes": ["The field's k-mesh was a little too coarse. So HSE06's response is corrected by two thirds of the change that r²SCAN shows from that mesh to a converged one, since HSE06's electronic permittivity changed by about that share in our tests. Uncorrected, the mean electronic permittivity is 6.43."]}, "run_times": {"this_property": ["Our DFT code, HSE06 single point (20 atoms, 12 k-points): 78 s on 16 vCPUs (AMD EPYC).", "Our DFT code, HSE06 DFPT permittivity and Born charges with their ground state, 2 runs (20 atoms): 12 min (12 k-points) and 4.3 h (48 k-points) on 32 vCPUs (AMD EPYC).", "Our DFT code, r²SCAN DFPT permittivity and Born charges with their ground state, 3 runs (20 atoms): from 76 s (12 k-points) to 8.0 min (32 k-points, 256-point k-mesh for the field's response in a reduced basis) on 16 vCPUs (AMD EPYC), summing to 14 min.", "Together these used 147 vCPU-hours."]}}